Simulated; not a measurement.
{"formula": "Ba2RuPtGa6", "space_group": "R-3m", "property": "orbital make-up of the electronic states", "method": {"name": "r²SCAN, with Löwdin's projections of the states", "program": "our DFT code", "known_error": "In our tests on 61 crystals, our DFT code and VASP agreed within 0.05 eV on a centre and 1 point on a share nine times in ten, but another choice of orbitals often changes a share by 10 to 60% of itself, and typically moves a centre by 0.1 eV, or by 0.3 for an early metal's d and 0.7 for a metal's p."}, "notes": ["Our DFT code projects the states on free atoms' orbitals, made orthogonal by Löwdin's method, and our own script averages over energy, so counts and shares are approximate.", "A shell's centre is the mean energy of the middle 80% of its filled states, over all its element's atoms, and its marks are the means around their 10% and 90% points. Its count includes its share of the bonds, so a formally empty shell has one too.", "Energies are from the Fermi level, and states are counted down to −12 eV, or −17 for Ba 5p, Ga 4s and Ga 4p. A shell may have gaps between its marks, so its centre is a mean and needn't be a level. Weight in a distant band can pull a mark far out, and the centre too.", "Densities of states are of both spins, and are converged to about 5%, except beside narrow peaks and in dips. Those at the Fermi level are averaged over about 0.1 eV, so beside a steep edge they take in its tail.", "The rest of the states lies in shells that aren't named, such as most elements' outer s, or in no orbital, as between the atoms. Most metals' empty p shells aren't projected on, so their neighbours' counts and shares take in part of that weight.", "The empty d shell of Ba is projected on for the shares, and not for the counts.", "The d shell of Ba is wide enough to take in part of the neighbours' states, so its weight at the Fermi level can be too high.", "These states are calculated without spin–orbit coupling, which would split Ba 5p and Pt 5d."], "values": {"filled_shells": {"Ba 5p": {"electrons_per_atom": 5.9, "centre_eV": -13.95, "lower_mark_eV": -14.2, "upper_mark_eV": -13.2}, "Ru 4d": {"electrons_per_atom": 7.6, "centre_eV": -2.56, "lower_mark_eV": -4.7, "upper_mark_eV": -0.8}, "Pt 5d": {"electrons_per_atom": 9.0, "centre_eV": -3.92, "lower_mark_eV": -5.8, "upper_mark_eV": -2.3}, "Ga 4s": {"electrons_per_atom": 1.2, "centre_eV": -6.53, "lower_mark_eV": -9.3, "upper_mark_eV": -2.8}, "Ga 4p": {"electrons_per_atom": 2.2, "centre_eV": -3.19, "lower_mark_eV": -8.4, "upper_mark_eV": -0.5}}, "states_at_the_fermi_level_per_eV_per_atom": 0.37, "mean_states_per_eV_per_atom_in_ranges_from_the_fermi_level": {"−1.5 to 0 eV": 0.45, "−0.3 to 0 eV": 0.38, "0 to 0.3 eV": 0.47, "0 to 1.5 eV": 0.39}, "shares_at_the_fermi_level_percent": {"Ga 4p": 45, "Ru 4d": 28, "Ba 5d": 13, "Pt 5d": 5, "Ga 4s": 4, "the rest": 5}, "states_at_the_fermi_level_per_eV_per_atom_of_its_element": {"Ba 5d": 0.24, "Ru 4d": 1.02, "Pt 5d": 0.17, "Ga 4s": 0.027, "Ga 4p": 0.28}}, "structure": {"cell": {"a": 6.609, "c": 17.684}, "sites": [["Ba", "6c", 0, 0, 0.211], ["Ru", "3a", 0, 0, 0], ["Pt", "3b", 0, 0, 0.5], ["Ga", "18h", 0.1382, 0.8618, 0.6122]], "relaxed_in": "r²SCAN", "starting_structure": "a calculated one from the Alexandria database"}, "ground_state": {"method": "r²SCAN", "program": "our DFT code", "energy_above_hull_meV_per_atom": 44, "magnetic_order": "none"}, "notes_on_the_results": {"notes": ["Within 1.5 eV of the Fermi level the density of states, per eV and atom and averaged over about 0.1 eV, is highest (0.62) at −0.50 eV. It stays above half of that from −1.13 to +0.38 eV. Within 1.5 eV of the Fermi level it is lowest (0.20) at +0.50 eV."]}, "run_times": {"this_property": ["Our DFT code, r²SCAN single point with density of states, 2 runs (10 atoms, 7×7×7 k-mesh, 12×12×12 k-mesh for the density of states): 21 to 25 s each on 16 vCPUs (AMD EPYC).", "Of these, the runs added for the analysis of the shells (methods run: r²SCAN) used 6.7 vCPU-minutes.", "Of these, the runs added for the analysis of the Fermi level (methods run: r²SCAN) used 5.6 vCPU-minutes.", "A calculation may also rest on runs that weren't added for it."]}}